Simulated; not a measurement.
{"material": "amorphous Zr₇₀Sr₃₀ oxynitride with 20% N", "family": "amorphous high-κ oxides", "design": {"base": "Zr", "second": "Sr", "second_percent": 30, "third": null, "third_percent": 0, "fourth": null, "fourth_percent": 0, "nitrogen": 20}, "nominal_atomic_percent": {"N": 12.14, "O": 48.57, "Sr": 11.79, "Zr": 27.5}, "method": "The learned potential PET-MAD-S 1.6 cooled 6 melts of about 99 atoms (starting temperature 3900 to 4400 K) at 87 to 280 K/ps, with its pressure corrected to DFT's, to 45% of their starting temperature, and then to 300 K in a few ps. r²SCAN+rVV10 then relaxed each glass's atoms and volume at 0 K. Springs kept the hot anions from pairing. So fast a quench leaves more disorder than a real glass has, and the composition may really crystallise or unmix. VASP then calculated the cells in r²SCAN+rVV10 at one k-point, without spin. A cell counts as relaxed if no force is over 0.15 eV/Å. A learned potential proposes how the ions follow a strain or a field, and directions in which it slides are pinned. That can leave one cell's modulus a fifth too high. The moduli are Voigt's averages, an upper bound. Neighbours are counted within 1.32 times the cation's usual distance to its three nearest anions, and their means are over the cations. The mean bond length averages each kind of bond's median. The formation energy is from the elements' crystals and molecules, whose runs had their own cutoff and k-meshes, with no correction. The electrons' responses are plain r²SCAN's. The spectrum is of independent electrons on a finer mesh, with the empty bands raised by HSE06's shift. Tauc's line is fitted where α is 30,000 to 200,000 per cm, and no gap is given where it ends well below the cells' lowest transitions. The index is at 633 nm, from ε∞ in a finite field, with that spectrum's dispersion.", "check_against_measurements": {"summary": "Against measurements on dense films and bulk glasses of oxides and oxynitrides, this method's mean error, and its root-mean-square error in a change, were: density 1% low and 5% (45 cases); Young's modulus 18% low and 21% (29 cases); index 1% high and 3% (34 cases); dielectric constant κ 3% low and 37% (76 cases); Tauc gap 13% low and 23% (31 cases, and 1 with no value). Over amorphous materials of all sorts, they were 1% high and 2% for 50 bond lengths, and 1% high and 13% for 53 coordination numbers. No formation energy or thermal conductivity was compared.", "properties": {"density": {"bar": "met", "least_change_taken_as_resolved": "12%"}, "Young's modulus": {"bar": "missed, with an error in a change of 21% (23% among films), against a bar of 11% and 64% for predicting no change", "least_change_taken_as_resolved": "26%"}, "refractive index": {"bar": "missed, with an error in a change of 4.1% among films, against a bar of 3.5% and 19% for predicting no change", "least_change_taken_as_resolved": "7%"}, "dielectric constant κ": {"bar": "missed, with an error in a change of 37% (45% among films), against a bar of 15% and 90% for predicting no change", "least_change_taken_as_resolved": "57%"}, "Tauc gap": {"bar": "missed, with an error in a change of 23%, against a bar of 9% and 39% for predicting no change", "least_change_taken_as_resolved": "26%"}, "mean bond length": {"bar": "missed, with an error in a change of 2.7% among films, against a bar of 2% and 22% for predicting no change", "least_change_taken_as_resolved": "4%"}, "mean coordination number": {"bar": "missed, with an error in a change of 13% (15% among films), against a bar of 10% and 69% for predicting no change", "least_change_taken_as_resolved": "17%"}}}, "known_limit": "In the comparison with measurements, five of nine films with much La or Zr had a calculated κ of 1.6 to 1.8 times the measured one, though two of LaLuO₃ had a third too little. So a rise in κ that comes from adding either may not be real.", "density_g_per_cm3": {"mean": 5.13, "standard_error": 0.049, "cells": 6}, "youngs_modulus_gpa": {"mean": 102.876, "standard_error": 3.993, "cells": 6}, "refractive_index": {"mean": 2.198, "standard_error": 0.014, "cells": 4}, "static_dielectric_constant": {"mean": 21.806, "standard_error": 1.295, "cells": 4}, "tauc_gap_ev": {"mean": 3.768, "standard_error": 0.129, "cells": 4}, "mean_coordination": {"mean": 6.052, "standard_error": 0.041, "cells": 6}, "mean_bond_length_angstrom": {"mean": 2.283, "standard_error": 0.005, "cells": 6}, "formation_energy_ev_per_atom": {"mean": -3.127, "standard_error": 0.007, "cells": 6}, "reuss_lower_bound_on_youngs_modulus_gpa": 90.62, "neighbours": {"N": {"Sr": {"number": 0.861, "median_distance_angstrom": 2.784}, "Zr": {"number": 3.25, "median_distance_angstrom": 2.136}}, "O": {"Sr": {"number": 1.441, "median_distance_angstrom": 2.561}, "Zr": {"number": 2.427, "median_distance_angstrom": 2.123}}, "Sr": {"N": {"number": 0.886, "median_distance_angstrom": 2.784}, "O": {"number": 5.929, "median_distance_angstrom": 2.561}}, "Zr": {"N": {"number": 1.436, "median_distance_angstrom": 2.136}, "O": {"number": 4.288, "median_distance_angstrom": 2.123}}}, "spectrum": {"note": "Near and below the gap it includes the defect states that so fast a quench leaves.", "photon_energy_ev": [2.8, 3.3, 3.8, 4.3, 4.8, 5.3, 5.8, 6.3, 6.8], "epsilon_2": [0.0, 0.0, 0.058, 0.532, 1.575, 2.778, 3.65, 4.43, 5.138]}, "notes_on_the_results": {"remarks": ["1 of the 6 melts showed Bragg peaks at first, and ended amorphous only when cooled again, faster.", "HSE06's highest filled and lowest empty levels at Γ, which may be a defect's, lie 3.62, 3.72, 3.48, 3.91 eV apart in the cells. It puts the six levels on each side of the gap 0.87 eV further apart, on average, than r²SCAN does.", "Tauc's line is fitted to the cells' mean r²SCAN spectrum of independent electrons, raised by that much, where α is 30,000 to 200,000 cm⁻¹. α first reaches 10,000 cm⁻¹ at 3.95 eV and 100,000 cm⁻¹ at 4.70 eV.", "The cells' own indices are 2.175, 2.208, 2.234, 2.176, and those cells' mean density is 5.175 g/cm³."]}, "run_times": ["melt and quench on the learned potential PET-MAD-S 1.6 (with VASP's single points, to correct its pressure), 6 runs (97 to 102 atoms): 6,695 to 14,755 s each on 4 vCPUs (AMD EPYC).", "r²SCAN+rVV10 relaxation in VASP, 6 runs (97 to 102 atoms): 287 to 1,631 s each on 16 vCPUs (AMD EPYC, Intel Xeon).", "r²SCAN response to a field in VASP, 4 runs (97 to 102 atoms): 1,456 to 3,047 s each on 16 vCPUs (AMD EPYC, Intel Xeon).", "r²SCAN+rVV10 force constants in VASP, 4 runs (97 to 102 atoms): 453 to 1,046 s each on 16 vCPUs (AMD EPYC, Intel Xeon).", "r²SCAN+rVV10 elastic constants in VASP, 6 runs (97 to 102 atoms): 936 to 1,121 s each on 16 vCPUs (AMD EPYC, Intel Xeon).", "HSE06 levels in VASP, 4 runs (97 to 102 atoms): 264 to 392 s each on 16 vCPUs (AMD EPYC, Intel Xeon).", "r²SCAN optical spectrum in VASP, 4 runs (97 to 102 atoms): 677 to 1,105 s each on 16 vCPUs (AMD EPYC, Intel Xeon)."]}